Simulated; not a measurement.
{"formula": "HfTi2Ni2Pd2As4", "space_group": "Pm", "property": "electric field gradients and quadrupole couplings", "method": {"name": "r²SCAN", "program": "our DFT code", "known_error": "In our tests on 74 crystals, 83 quadrupole couplings of various elements lay typically 10% from the measured ones, and within 25% four times in five, though small ones can be far off."}, "notes": ["The gradients are for atoms at rest. Vzz is the tensor's principal value of largest size. A coupling is the size of eQVzz/h, for the isotope's tabulated quadrupole moment Q (Stone, IAEA, INDC(NDS)-0833, 2021). A site's number counts its element's sites in the structure's order.", "Spin–orbit coupling is left out, which can move the gradients at and beside Hf. In our tests it moved some heavy elements' by next to nothing, and Bi's in Bi₂Se₃ by over half."], "caution": "Some of these results are doubtful; see the notes after them.", "values": {"sites": {"Hf": {"Vzz_1e21_V_per_m2": -12.7, "asymmetry": 0.77, "isotope": "177Hf", "quadrupole_coupling_size_MHz": 1036, "highest_NQR_line_MHz": 208}, "Ti1": {"Vzz_1e21_V_per_m2": -1.86, "asymmetry": 0.07, "isotope": "49Ti", "quadrupole_coupling_size_MHz": 11.1, "highest_NQR_line_MHz": 2.38}, "Ti2": {"Vzz_1e21_V_per_m2": -2.38, "asymmetry": 0.25, "isotope": "49Ti", "quadrupole_coupling_size_MHz": 14.2, "highest_NQR_line_MHz": 3.03}, "Ni1": {"Vzz_1e21_V_per_m2": -1.49, "asymmetry": 0.97, "isotope": "61Ni", "quadrupole_coupling_size_MHz": 5.85, "highest_NQR_line_MHz": 3.35}, "Ni2": {"Vzz_1e21_V_per_m2": 1.11, "asymmetry": 0.39, "isotope": "61Ni", "quadrupole_coupling_size_MHz": 4.36, "highest_NQR_line_MHz": 2.24}, "Pd1": {"Vzz_1e21_V_per_m2": null}, "Pd2": {"Vzz_1e21_V_per_m2": null}, "As1": {"Vzz_1e21_V_per_m2": 10.1, "asymmetry": 0.62, "Vzz_axis": "along c (towards a neighbouring Pd)", "isotope": "75As", "quadrupole_coupling_size_MHz": 76.0, "highest_NQR_line_MHz": 40.3}, "As2": {"Vzz_1e21_V_per_m2": 3.45, "asymmetry": 0.65, "Vzz_axis": "at 56° to its shortest bond (to Ni)", "isotope": "75As", "quadrupole_coupling_size_MHz": 25.9, "highest_NQR_line_MHz": 13.9}, "As3": {"Vzz_1e21_V_per_m2": -3.13, "asymmetry": 0.98, "isotope": "75As", "quadrupole_coupling_size_MHz": 23.5, "highest_NQR_line_MHz": 13.5}, "As4": {"Vzz_1e21_V_per_m2": 13.6, "asymmetry": 0.99, "isotope": "75As", "quadrupole_coupling_size_MHz": 102, "highest_NQR_line_MHz": 58.8}}}, "structure": {"cell": {"a": 6.331, "b": 3.786, "c": 7.307, "beta": 90.07}, "sites": [["Hf", "1a", 0, 0, 0], ["Ti", "1b", 0.0693, 0.5, 0.6257], ["Ti", "1b", 0.5618, 0.5, 0.4846], ["Ni", "1b", 0.16, 0.5, 0.2539], ["Ni", "1b", 0.6756, 0.5, 0.8631], ["Pd", "1a", 0.3823, 0, 0.7428], ["Pd", "1a", 0.8974, 0, 0.3719], ["As", "1a", 0.299, 0, 0.4047], ["As", "1a", 0.7793, 0, 0.6894], ["As", "1b", 0.2959, 0.5, 0.9498], ["As", "1b", 0.7474, 0.5, 0.177]], "relaxed_in": "r²SCAN", "starting_structure": "a calculated one from the Open Quantum Materials Database"}, "ground_state": {"method": "r²SCAN", "program": "our DFT code", "energy_above_hull_meV_per_atom": 38, "magnetic_order": "none"}, "notes_on_the_results": {"notes": ["In 10²¹ V/m², Vzz comes out as +2.04 (asymmetry 0.70) at Pd1 and +1.81 (asymmetry 0.36) at Pd2. That isn't given as a value, since it's what is left of large parts that cancel, on which our codes have disagreed.", "By Löwdin's projections, As1's p orbital along the axis of Vzz holds 1.23 electrons, and the two across it 1.33 each on average; As2's p orbital along the axis of Vzz holds 1.31 electrons, and the two across it 1.33 each on average; As4's p orbital along the axis of Vzz holds 1.18 electrons, and the two across it 1.31 each on average. These counts move charge from anions to cations, so they compare only between sites with like neighbours, and to about 0.03 electron. In our tests an imbalance of under 0.2 electron followed the gradient poorly.", "The gradient at Ni1 and Ni2 is less sure than the known error says. In our repeats of gradients over 0.3 × 10²¹ V/m² that passed our other checks, our DFT code's and VASP's sizes differed by over a quarter at 17 of 48 sites of Ni and 12 of 44 of Ir, against 4% of all others.", "At Hf, Ti1, Ti2, Ni1 and Ni2, a coarser mesh of k-points may change the gradient by up to a quarter, or by 0.04 × 10²¹ V/m² where it is small.", "Where the asymmetry is near 1, Vzz's sign and axis say little.", "The remaining notes are on the crystal's structure and ground state.", "The ground state's bands, in r²SCAN, touch or overlap only slightly, and that functional can close a real gap."]}, "run_times": {"this_property": ["Our DFT code, r²SCAN single point with electric field gradients, 2 runs (11 atoms): 37 s (500 k-points) and 73 s (1,008 k-points) on 16 vCPUs (Intel Xeon).", "Our DFT code, r²SCAN single point (11 atoms, 500 k-points): 73 s on 16 vCPUs (Intel Xeon).", "Together these used 49 vCPU-minutes."]}}